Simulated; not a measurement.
{"material": "amorphous Si₀.₉Ga₀.₁O₁.₄₂N₀.₃₅ on 4H-SiC", "family": "amorphous insulators on GaN and silicon carbide", "design": {"channel": "4H-SiC", "host": "Si", "guest": "Ga", "share": 0.1, "nitrogen": 0.2}, "what": "one periodic stack of amorphous Si₀.₉Ga₀.₁O₁.₄₂N₀.₃₅ and 4H-SiC(0001), with two interfaces", "formula": "Ga4C120H24N16O66Si156", "method": "Quenched from the melt with the learned potential PET-MAD, and partly relaxed in r²SCAN with the channel's inner planes held. The barriers use this stack's line-up, HSE06 edges for the channel, and dielectric-dependent PBE0 edges for the vibrating glass. The channel is two mirrored halves, whose backs are capped with hydrogen and face each other across a gap.", "check_against_measurements": {"summary": "Barriers for holes were compared with 18 photoemission values from three groups, mostly of simple oxides on GaN. A change of insulator within one group's values was 0.63 eV off, against 1.03 eV for predicting no change, but among the metal oxides alone it was hardly better than predicting no change. Barriers for electrons failed the same check (1.6 eV off, no better than no change), and oxynitrides, the interface's own dipole and the other properties are unchecked.", "properties": {"barrier for holes": {"bar": "missed, with an error in a change of 0.63 eV, where 0.5 was allowed and predicting no change gives 1.03", "least_change_taken_as_resolved": "0.65 eV"}}, "failed": {"barrier for electrons": "an error in a change of 1.63 eV, against a bar of 0.50 and 1.60 for predicting no change"}}, "known_limit": "Against 12 measured cases on GaN and SiC, ten of this method's conduction edges were within about 0.8 eV, as often high as low. MgO's was about 3 eV too low, and that of an oxide of Al and Ti 1.5 eV too high. So a change in the barrier for electrons between insulators was no better than predicting none.", "caveats": ["By our own rule, a cell is partly crystallised if its cations' strongest Bragg peak is over half a perfect crystal's. Glassy ones have 0.15 to 0.4 of it, and some lie between.", "The hybrid's gaps of these glasses can miss those of real films by about 2 eV either way. Silica's is 9.9 eV against a measured 8.9 (Afanas'ev and Stesmans, 2000), and MgO's barriers on GaN are 2.3 eV for holes and 0.1 for electrons, against a measured 1.2 and 2.8 (Supardan and colleagues, 2019)."], "against_photoemission": "This very pair wasn't compared. In the check's SiO₂ on 4H-SiC, the insulator's conduction edge over the channel's valence edge is 0.13 eV above one group's measured value, and the barrier for holes is 0.88 eV above one group's measured value. Nitrogen moves the valence edge, and this design may miss by another amount.", "quench_ps": 13.8, "partly_crystallised": false, "strongest_bragg_peak_of_the_cations": 0.314, "barriers_ev": {"electrons": 1.929, "holes": 2.322}, "r2scan_gap_at_one_k_point_ev": 2.355, "largest_force_left_ev_angstrom": 0.055, "structure_from_learned_potential": {"lattice_angstrom": [[9.228, 5.328, 0.0], [-9.228, 5.328, 0.0], [0.0, 0.0, 46.017]], "sites_fractional": [["Si", 0.0062, 0.5112, 0.5947], ["Si", 0.1715, 0.8395, 0.5934], ["Si", 0.0069, 0.0091, 0.5951], ["Si", 0.1745, 0.3375, 0.5943], ["Si", 0.3333, 0.6648, 0.5947], ["Si", 0.3388, 0.1693, 0.595], ["Si", 0.5055, 0.5054, 0.5978], ["Si", 0.675, 0.8388, 0.5979], ["Si", 0.4993, 0.0032, 0.595], ["Si", 0.6765, 0.3389, 0.5963], ["Si", 0.841, 0.6733, 0.5957], ["Si", 0.8306, 0.1667, 0.5989], ["C", 0.1722, 0.6724, 0.5804], ["C", 0.3366, 0.0041, 0.5802], ["C", 0.1728, 0.1721, 0.5809], ["C", 0.3369, 0.5017, 0.5807], ["C", 0.5043, 0.8354, 0.5838], ["C", 0.5072, 0.3377, 0.5834], ["C", 0.673, 0.6723, 0.5834], ["C", 0.8373, 0.0059, 0.583], ["C", 0.6694, 0.1687, 0.5825], ["C", 0.8376, 0.5054, 0.5812], ["C", 0.004, 0.8405, 0.5814], ["C", 0.0017, 0.3361, 0.5849], ["Si", 0.1675, 0.6675, 0.5401], ["Si", 0.3338, 0.0007, 0.54], ["Si", 0.1679, 0.1676, 0.5403], ["Si", 0.3339, 0.4998, 0.5405], ["Si", 0.501, 0.8335, 0.5415], ["Si", 0.5015, 0.3343, 0.5416], ["Si", 0.6677, 0.6678, 0.5417], ["Si", 0.8336, 0.0011, 0.5414], ["Si", 0.6672, 0.167, 0.5412], ["Si", 0.8335, 0.5009, 0.5407], ["Si", 0.0002, 0.8346, 0.5406], ["Si", 0.9997, 0.3333, 0.5417], ["C", 0.1667, 0.5, 0.5272], ["C", 0.3333, 0.8333, 0.5272], ["C", 0.1667, 1.0, 0.5272], ["C", 0.3333, 0.3333, 0.5272], ["C", 0.5, 0.6667, 0.5272], ["C", 0.5, 0.1667, 0.5272], ["C", 0.6667, 0.5, 0.5272], ["C", 0.8333, 0.8333, 0.5272], ["C", 0.6667, 1.0, 0.5272], ["C", 0.8333, 0.3333, 0.5272], ["C", 0.0, 0.6667, 0.5272], ["C", 0.0, 0.1667, 0.5272], ["Si", 0.1667, 0.5, 0.4861], ["Si", 0.3333, 0.8333, 0.4861], ["Si", 0.1667, 1.0, 0.4861], ["Si", 0.3333, 0.3333, 0.4861], ["Si", 0.5, 0.6667, 0.4861], ["Si", 0.5, 0.1667, 0.4861], ["Si", 0.6667, 0.5, 0.4861], ["Si", 0.8333, 0.8333, 0.4861], ["Si", 0.6667, 1.0, 0.4861], ["Si", 0.8333, 0.3333, 0.4861], ["Si", 0.0, 0.6667, 0.4861], ["Si", 0.0, 0.1667, 0.4861], ["C", 0.1667, 0.6667, 0.4724], ["C", 0.3333, 0.0, 0.4724], ["C", 0.1667, 0.1667, 0.4724], ["C", 0.3333, 0.5, 0.4724], ["C", 0.5, 0.8333, 0.4724], ["C", 0.5, 0.3333, 0.4724], ["C", 0.6667, 0.6667, 0.4724], ["C", 0.8333, 0.0, 0.4724], ["C", 0.6667, 0.1667, 0.4724], ["C", 0.8333, 0.5, 0.4724], ["C", 0.0, 0.8333, 0.4724], ["C", 0.0, 0.3333, 0.4724], ["Si", 0.1667, 0.6667, 0.4314], ["Si", 0.3333, 0.0, 0.4314], ["Si", 0.1667, 0.1667, 0.4314], ["Si", 0.3333, 0.5, 0.4314], ["Si", 0.5, 0.8333, 0.4314], ["Si", 0.5, 0.3333, 0.4314], ["Si", 0.6667, 0.6667, 0.4314], ["Si", 0.8333, 0.0, 0.4314], ["Si", 0.6667, 0.1667, 0.4314], ["Si", 0.8333, 0.5, 0.4314], ["Si", 0.0, 0.8333, 0.4314], ["Si", 0.0, 0.3333, 0.4314], ["C", 1.0, 0.5, 0.4178], ["C", 0.1667, 0.8333, 0.4178], ["C", 0.0, 0.0, 0.4178], ["C", 0.1667, 0.3333, 0.4178], ["C", 0.3333, 0.6667, 0.4178], ["C", 0.3333, 0.1667, 0.4178], ["C", 0.5, 0.5, 0.4178], ["C", 0.6667, 0.8333, 0.4178], ["C", 0.5, 1.0, 0.4178], ["C", 0.6667, 0.3333, 0.4178], ["C", 0.8333, 0.6667, 0.4178], ["C", 0.8333, 0.1667, 0.4178], ["Si", 1.0, 0.5, 0.3767], ["Si", 0.1667, 0.8333, 0.3767], ["Si", 0.0, 0.0, 0.3767], ["Si", 0.1667, 0.3333, 0.3767], ["Si", 0.3333, 0.6667, 0.3767], ["Si", 0.3333, 0.1667, 0.3767], ["Si", 0.5, 0.5, 0.3767], ["Si", 0.6667, 0.8333, 0.3767], ["Si", 0.5, 1.0, 0.3767], ["Si", 0.6667, 0.3333, 0.3767], ["Si", 0.8333, 0.6667, 0.3767], ["Si", 0.8333, 0.1667, 0.3767], ["C", 0.1667, 0.6667, 0.363], ["C", 0.3333, 0.0, 0.363], ["C", 0.1667, 0.1667, 0.363], ["C", 0.3333, 0.5, 0.363], ["C", 0.5, 0.8333, 0.363], ["C", 0.5, 0.3333, 0.363], ["C", 0.6667, 0.6667, 0.363], ["C", 0.8333, 0.0, 0.363], ["C", 0.6667, 0.1667, 0.363], ["C", 0.8333, 0.5, 0.363], ["C", 0.0, 0.8333, 0.363], ["C", 0.0, 0.3333, 0.363], ["H", 0.1667, 0.6667, 0.3397], ["H", 0.3333, 0.0, 0.3397], ["H", 0.1667, 0.1667, 0.3397], ["H", 0.3333, 0.5, 0.3397], ["H", 0.5, 0.8333, 0.3397], ["H", 0.5, 0.3333, 0.3397], ["H", 0.6667, 0.6667, 0.3397], ["H", 0.8333, 0.0, 0.3397], ["H", 0.6667, 0.1667, 0.3397], ["H", 0.8333, 0.5, 0.3397], ["H", 0.0, 0.8333, 0.3397], ["H", 0.0, 0.3333, 0.3397], ["Si", 0.9828, 0.4911, 0.998], ["Si", 0.1557, 0.826, 0.0001], ["Si", 0.9907, 0.9916, 0.9993], ["Si", 0.1666, 0.3426, 0.9997], ["Si", 0.3241, 0.666, 0.0008], ["Si", 0.3269, 0.1687, 0.9956], ["Si", 0.4975, 0.5041, 0.0022], ["Si", 0.6607, 0.8317, 0.0036], ["Si", 0.5045, 0.0019, 0.997], ["Si", 0.6599, 0.333, 0.9998], ["Si", 0.8222, 0.6696, 0.001], ["Si", 0.8402, 0.163, 0.0026], ["C", 0.1545, 0.66, 0.0132], ["C", 0.3311, 0.0, 0.0095], ["C", 0.1606, 0.1666, 0.0105], ["C", 0.3305, 0.5031, 0.0147], ["C", 0.4928, 0.834, 0.0135], ["C", 0.4921, 0.3297, 0.0134], ["C", 0.6604, 0.6668, 0.0165], ["C", 0.8311, 0.9954, 0.016], ["C", 0.669, 0.1677, 0.0121], ["C", 0.8249, 0.5007, 0.0128], ["C", 0.9953, 0.8317, 0.0147], ["C", 0.9986, 0.3358, 0.0141], ["Si", 0.1637, 0.6649, 0.0545], ["Si", 0.3335, 0.0007, 0.0532], ["Si", 0.1661, 0.1667, 0.0536], ["Si", 0.3328, 0.5005, 0.0552], ["Si", 0.4983, 0.8337, 0.0547], ["Si", 0.498, 0.3319, 0.0545], ["Si", 0.6659, 0.6665, 0.0561], ["Si", 0.8338, 0.9991, 0.0559], ["Si", 0.6668, 0.1667, 0.0542], ["Si", 0.8322, 0.5003, 0.0544], ["Si", 0.9992, 0.8332, 0.0551], ["Si", 0.0003, 0.3346, 0.0549], ["C", 0.1667, 0.5, 0.0683], ["C", 0.3333, 0.8333, 0.0683], ["C", 0.1667, 1.0, 0.0683], ["C", 0.3333, 0.3333, 0.0683], ["C", 0.5, 0.6667, 0.0683], ["C", 0.5, 0.1667, 0.0683], ["C", 0.6667, 0.5, 0.0683], ["C", 0.8333, 0.8333, 0.0683], ["C", 0.6667, 1.0, 0.0683], ["C", 0.8333, 0.3333, 0.0683], ["C", 0.0, 0.6667, 0.0683], ["C", 0.0, 0.1667, 0.0683], ["Si", 0.1667, 0.5, 0.1094], ["Si", 0.3333, 0.8333, 0.1094], ["Si", 0.1667, 1.0, 0.1094], ["Si", 0.3333, 0.3333, 0.1094], ["Si", 0.5, 0.6667, 0.1094], ["Si", 0.5, 0.1667, 0.1094], ["Si", 0.6667, 0.5, 0.1094], ["Si", 0.8333, 0.8333, 0.1094], ["Si", 0.6667, 1.0, 0.1094], ["Si", 0.8333, 0.3333, 0.1094], ["Si", 0.0, 0.6667, 0.1094], ["Si", 0.0, 0.1667, 0.1094], ["C", 0.1667, 0.6667, 0.1231], ["C", 0.3333, 0.0, 0.1231], ["C", 0.1667, 0.1667, 0.1231], ["C", 0.3333, 0.5, 0.1231], ["C", 0.5, 0.8333, 0.1231], ["C", 0.5, 0.3333, 0.1231], ["C", 0.6667, 0.6667, 0.1231], ["C", 0.8333, 0.0, 0.1231], ["C", 0.6667, 0.1667, 0.1231], ["C", 0.8333, 0.5, 0.1231], ["C", 0.0, 0.8333, 0.1231], ["C", 0.0, 0.3333, 0.1231], ["Si", 0.1667, 0.6667, 0.1642], ["Si", 0.3333, 0.0, 0.1642], ["Si", 0.1667, 0.1667, 0.1642], ["Si", 0.3333, 0.5, 0.1642], ["Si", 0.5, 0.8333, 0.1642], ["Si", 0.5, 0.3333, 0.1642], ["Si", 0.6667, 0.6667, 0.1642], ["Si", 0.8333, 0.0, 0.1642], ["Si", 0.6667, 0.1667, 0.1642], ["Si", 0.8333, 0.5, 0.1642], ["Si", 0.0, 0.8333, 0.1642], ["Si", 0.0, 0.3333, 0.1642], ["C", 1.0, 0.5, 0.1777], ["C", 0.1667, 0.8333, 0.1777], ["C", 0.0, 0.0, 0.1777], ["C", 0.1667, 0.3333, 0.1777], ["C", 0.3333, 0.6667, 0.1777], ["C", 0.3333, 0.1667, 0.1777], ["C", 0.5, 0.5, 0.1777], ["C", 0.6667, 0.8333, 0.1777], ["C", 0.5, 1.0, 0.1777], ["C", 0.6667, 0.3333, 0.1777], ["C", 0.8333, 0.6667, 0.1777], ["C", 0.8333, 0.1667, 0.1777], ["Si", 1.0, 0.5, 0.2189], ["Si", 0.1667, 0.8333, 0.2189], ["Si", 0.0, 0.0, 0.2189], ["Si", 0.1667, 0.3333, 0.2189], ["Si", 0.3333, 0.6667, 0.2189], ["Si", 0.3333, 0.1667, 0.2189], ["Si", 0.5, 0.5, 0.2189], ["Si", 0.6667, 0.8333, 0.2189], ["Si", 0.5, 1.0, 0.2189], ["Si", 0.6667, 0.3333, 0.2189], ["Si", 0.8333, 0.6667, 0.2189], ["Si", 0.8333, 0.1667, 0.2189], ["C", 0.1667, 0.6667, 0.2326], ["C", 0.3333, 0.0, 0.2326], ["C", 0.1667, 0.1667, 0.2326], ["C", 0.3333, 0.5, 0.2326], ["C", 0.5, 0.8333, 0.2326], ["C", 0.5, 0.3333, 0.2326], ["C", 0.6667, 0.6667, 0.2326], ["C", 0.8333, 0.0, 0.2326], ["C", 0.6667, 0.1667, 0.2326], ["C", 0.8333, 0.5, 0.2326], ["C", 0.0, 0.8333, 0.2326], ["C", 0.0, 0.3333, 0.2326], ["H", 0.1667, 0.6667, 0.2558], ["H", 0.3333, 0.0, 0.2558], ["H", 0.1667, 0.1667, 0.2558], ["H", 0.3333, 0.5, 0.2558], ["H", 0.5, 0.8333, 0.2558], ["H", 0.5, 0.3333, 0.2558], ["H", 0.6667, 0.6667, 0.2558], ["H", 0.8333, 0.0, 0.2558], ["H", 0.6667, 0.1667, 0.2558], ["H", 0.8333, 0.5, 0.2558], ["H", 0.0, 0.8333, 0.2558], ["H", 0.0, 0.3333, 0.2558], ["O", 0.1556, 0.3806, 0.7744], ["N", 0.3427, 0.201, 0.9568], ["O", 0.3197, 0.521, 0.6786], ["O", 0.4829, 0.0164, 0.7246], ["Si", 0.4119, 0.5886, 0.8458], ["N", 0.8914, 0.6372, 0.8619], ["Si", 0.3551, 0.5184, 0.645], ["Si", 0.0212, 0.6899, 0.6438], ["O", 0.5352, 0.1894, 0.7892], ["O", 0.659, 0.7136, 0.9224], ["O", 0.6043, 0.4013, 0.8648], ["N", 0.804, 0.155, 0.6375], ["O", 0.1051, 0.7267, 0.8941], ["O", 0.6513, 0.9583, 0.7533], ["Si", 0.4044, 0.064, 0.808], ["O", 0.7766, 0.3349, 0.843], ["Si", 0.1791, 0.1683, 0.6454], ["Si", 0.3211, 0.527, 0.7133], ["N", 0.6485, 0.2097, 0.6836], ["N", 0.1725, 0.8403, 0.6312], ["O", 0.1095, 0.1886, 0.9229], ["O", 0.0167, 0.6785, 0.6787], ["O", 0.7104, 0.7535, 0.7428], ["Si", 0.46, 0.3709, 0.8826], ["Si", 0.9313, 0.6477, 0.8997], ["O", 0.5758, 0.4545, 0.779], ["O", 0.6677, 0.839, 0.9686], ["Si", 0.366, 0.8436, 0.8489], ["Ga", 0.9445, 0.5817, 0.7647], ["Si", 0.5741, 0.7817, 0.7476], ["O", 0.7737, 0.1437, 0.8003], ["N", 0.1704, 0.1602, 0.6821], ["O", 0.9128, 0.3988, 0.6753], ["Si", 0.5312, 0.0328, 0.6901], ["N", 0.3145, 0.142, 0.6325], ["O", 0.8025, 0.6888, 0.9667], ["Si", 0.9088, 0.526, 0.6949], ["O", 0.102, 0.4908, 0.9213], ["O", 0.7009, 0.8642, 0.6335], ["Si", 0.3152, 0.2486, 0.7067], ["Si", 0.8012, 0.0797, 0.7693], ["O", 0.8715, 0.1443, 0.9683], ["N", 0.3291, 0.1929, 0.8897], ["O", 0.3742, 0.9591, 0.8735], ["O", 0.5334, 0.0117, 0.9614], ["O", 0.2635, 0.9779, 0.7883], ["O", 0.3129, 0.6314, 0.6298], ["Si", 0.0116, 0.0683, 0.7021], ["O", 0.3456, 0.3945, 0.7246], ["O", 0.1734, 0.3777, 0.9646], ["O", 0.3013, 0.6586, 0.9656], ["O", 0.8913, 0.2371, 0.752], ["Si", 0.053, 0.8732, 0.9439], ["N", 0.1201, 0.6213, 0.7828], ["Ga", 0.6944, 0.0729, 0.9398], ["O", 0.4933, 0.7028, 0.7773], ["Si", 0.2438, 0.152, 0.9237], ["Si", 0.9473, 0.1324, 0.9354], ["O", 0.3857, 0.4604, 0.8687], ["O", 0.7092, 0.3452, 0.6314], ["O", 0.9331, 0.5181, 0.7286], ["Si", 0.775, 0.4499, 0.8667], ["O", 0.1241, 0.9329, 0.8593], ["O", 0.026, 0.0448, 0.6306], ["O", 0.6197, 0.3194, 0.7368], ["Si", 0.8831, 0.8548, 0.7512], ["O", 0.6381, 0.3309, 0.9639], ["O", 0.3685, 0.1379, 0.8353], ["O", 0.808, 0.9724, 0.9254], ["O", 0.6066, 0.9446, 0.6776], ["N", 0.5189, 0.4232, 0.9169], ["N", 0.5052, 0.502, 0.9659], ["N", 0.3506, 0.9774, 0.6807], ["N", 0.9726, 0.9604, 0.9614], ["O", 0.1237, 0.8039, 0.9649], ["O", 0.9334, 0.7515, 0.7676], ["O", 0.8756, 0.687, 0.6309], ["Si", 0.0662, 0.325, 0.7439], ["O", 0.1539, 0.4703, 0.7236], ["Si", 0.6208, 0.3376, 0.7712], ["O", 0.7917, 0.4022, 0.7854], ["O", 0.4708, 0.0057, 0.6301], ["Si", 0.5081, 0.3544, 0.9506], ["Si", 0.9269, 0.4043, 0.9278], ["O", 0.4224, 0.7358, 0.8595], ["Si", 0.0778, 0.761, 0.86], ["N", 0.4964, 0.5143, 0.6335], ["Ga", 0.5482, 0.5886, 0.7938], ["Si", 0.7736, 0.2808, 0.656], ["Si", 0.7499, 0.9949, 0.657], ["Si", 0.7817, 0.8196, 0.9467], ["O", 0.0036, 0.3918, 0.8165], ["O", 0.875, 0.0271, 0.6813], ["O", 0.7424, 0.4945, 0.6918], ["Si", 0.6177, 0.3344, 0.7011], ["O", 0.5649, 0.6276, 0.8312], ["O", 0.2951, 0.1159, 0.7275], ["O", 0.3679, 0.563, 0.9221], ["N", 0.8389, 0.4649, 0.9046], ["O", 0.0648, 0.191, 0.7274], ["O", 0.2037, 0.8321, 0.733], ["Si", 0.151, 0.4934, 0.7983], ["Ga", 0.2104, 0.8096, 0.7716], ["Si", 0.2946, 0.0554, 0.8659], ["O", 0.8908, 0.9898, 0.7715], ["O", 0.9727, 0.9237, 0.721], ["Si", 0.322, 0.9898, 0.6452], ["O", 0.1929, 0.7437, 0.8401], ["N", 0.861, 0.2259, 0.9204], ["Si", 0.5164, 0.5696, 0.9316], ["O", 0.2858, 0.5343, 0.8205], ["O", 0.4477, 0.9452, 0.8206], ["O", 0.4468, 0.6902, 0.7233], ["O", 0.0163, 0.5466, 0.6293], ["O", 0.4647, 0.3078, 0.6892], ["Si", 0.2325, 0.5216, 0.9431], ["O", 0.1772, 0.9796, 0.9222], ["Si", 0.3154, 0.9793, 0.7174], ["O", 0.9406, 0.457, 0.963], ["O", 0.9216, 0.7651, 0.9213], ["O", 0.2, 0.3323, 0.6322], ["Si", 0.8327, 0.3101, 0.8117]]}, "structure_after_r2scan": {"lattice_angstrom": [[9.228, 5.328, 0.0], [-9.228, 5.328, 0.0], [0.0, 0.0, 46.017]], "sites_fractional": [["Si", 0.0056, 0.5077, 0.5946], ["Si", 0.1701, 0.8356, 0.5934], ["Si", 0.0058, 0.0062, 0.5947], ["Si", 0.1737, 0.3346, 0.5943], ["Si", 0.3334, 0.6621, 0.5949], ["Si", 0.3383, 0.1661, 0.5948], ["Si", 0.5055, 0.5025, 0.5978], ["Si", 0.6748, 0.836, 0.5973], ["Si", 0.4985, 0.0002, 0.5948], ["Si", 0.6761, 0.3357, 0.5963], ["Si", 0.8403, 0.6701, 0.5956], ["Si", 0.8297, 0.1632, 0.5986], ["C", 0.1719, 0.6692, 0.5805], ["C", 0.3356, 0.0009, 0.5801], ["C", 0.1723, 0.1697, 0.5808], ["C", 0.3367, 0.4992, 0.5808], ["C", 0.5038, 0.833, 0.5838], ["C", 0.5069, 0.335, 0.5835], ["C", 0.6725, 0.6694, 0.5833], ["C", 0.8369, 0.0033, 0.5827], ["C", 0.6685, 0.166, 0.5824], ["C", 0.8369, 0.5024, 0.5812], ["C", 0.0033, 0.838, 0.5813], ["C", 0.0013, 0.3334, 0.5849], ["Si", 0.1677, 0.6671, 0.5402], ["Si", 0.3336, 0.0002, 0.54], ["Si", 0.168, 0.1674, 0.5403], ["Si", 0.3338, 0.4995, 0.5406], ["Si", 0.5008, 0.833, 0.5415], ["Si", 0.5015, 0.3338, 0.5417], ["Si", 0.6677, 0.6671, 0.5417], ["Si", 0.8335, 0.0007, 0.5413], ["Si", 0.667, 0.1665, 0.5412], ["Si", 0.8333, 0.5004, 0.5408], ["Si", 0.0001, 0.8342, 0.5406], ["Si", 0.9997, 0.3329, 0.5417], ["C", 0.1667, 0.5, 0.5272], ["C", 0.3333, 0.8333, 0.5272], ["C", 0.1667, 1.0, 0.5272], ["C", 0.3333, 0.3333, 0.5272], ["C", 0.5, 0.6667, 0.5272], ["C", 0.5, 0.1667, 0.5272], ["C", 0.6667, 0.5, 0.5272], ["C", 0.8333, 0.8333, 0.5272], ["C", 0.6667, 1.0, 0.5272], ["C", 0.8333, 0.3333, 0.5272], ["C", 0.0, 0.6667, 0.5272], ["C", 0.0, 0.1667, 0.5272], ["Si", 0.1667, 0.5, 0.4861], ["Si", 0.3333, 0.8333, 0.4861], ["Si", 0.1667, 1.0, 0.4861], ["Si", 0.3333, 0.3333, 0.4861], ["Si", 0.5, 0.6667, 0.4861], ["Si", 0.5, 0.1667, 0.4861], ["Si", 0.6667, 0.5, 0.4861], ["Si", 0.8333, 0.8333, 0.4861], ["Si", 0.6667, 1.0, 0.4861], ["Si", 0.8333, 0.3333, 0.4861], ["Si", 0.0, 0.6667, 0.4861], ["Si", 0.0, 0.1667, 0.4861], ["C", 0.1667, 0.6667, 0.4724], ["C", 0.3333, 0.0, 0.4724], ["C", 0.1667, 0.1667, 0.4724], ["C", 0.3333, 0.5, 0.4724], ["C", 0.5, 0.8333, 0.4724], ["C", 0.5, 0.3333, 0.4724], ["C", 0.6667, 0.6667, 0.4724], ["C", 0.8333, 0.0, 0.4724], ["C", 0.6667, 0.1667, 0.4724], ["C", 0.8333, 0.5, 0.4724], ["C", 0.0, 0.8333, 0.4724], ["C", 0.0, 0.3333, 0.4724], ["Si", 0.1667, 0.6667, 0.4314], ["Si", 0.3333, 0.0, 0.4314], ["Si", 0.1667, 0.1667, 0.4314], ["Si", 0.3333, 0.5, 0.4314], ["Si", 0.5, 0.8333, 0.4314], ["Si", 0.5, 0.3333, 0.4314], ["Si", 0.6667, 0.6667, 0.4314], ["Si", 0.8333, 0.0, 0.4314], ["Si", 0.6667, 0.1667, 0.4314], ["Si", 0.8333, 0.5, 0.4314], ["Si", 0.0, 0.8333, 0.4314], ["Si", 0.0, 0.3333, 0.4314], ["C", 1.0, 0.5, 0.4178], ["C", 0.1667, 0.8333, 0.4178], ["C", 0.0, 0.0, 0.4178], ["C", 0.1667, 0.3333, 0.4178], ["C", 0.3333, 0.6667, 0.4178], ["C", 0.3333, 0.1667, 0.4178], ["C", 0.5, 0.5, 0.4178], ["C", 0.6667, 0.8333, 0.4178], ["C", 0.5, 1.0, 0.4178], ["C", 0.6667, 0.3333, 0.4178], ["C", 0.8333, 0.6667, 0.4178], ["C", 0.8333, 0.1667, 0.4178], ["Si", 1.0, 0.5, 0.3767], ["Si", 0.1667, 0.8333, 0.3767], ["Si", 0.0, 0.0, 0.3767], ["Si", 0.1667, 0.3333, 0.3767], ["Si", 0.3333, 0.6667, 0.3767], ["Si", 0.3333, 0.1667, 0.3767], ["Si", 0.5, 0.5, 0.3767], ["Si", 0.6667, 0.8333, 0.3767], ["Si", 0.5, 1.0, 0.3767], ["Si", 0.6667, 0.3333, 0.3767], ["Si", 0.8333, 0.6667, 0.3767], ["Si", 0.8333, 0.1667, 0.3767], ["C", 0.1667, 0.6667, 0.363], ["C", 0.3333, 0.0, 0.363], ["C", 0.1667, 0.1667, 0.363], ["C", 0.3333, 0.5, 0.363], ["C", 0.5, 0.8333, 0.363], ["C", 0.5, 0.3333, 0.363], ["C", 0.6667, 0.6667, 0.363], ["C", 0.8333, 0.0, 0.363], ["C", 0.6667, 0.1667, 0.363], ["C", 0.8333, 0.5, 0.363], ["C", 0.0, 0.8333, 0.363], ["C", 0.0, 0.3333, 0.363], ["H", 0.1667, 0.6667, 0.3397], ["H", 0.3333, 0.0, 0.3397], ["H", 0.1667, 0.1667, 0.3397], ["H", 0.3333, 0.5, 0.3397], ["H", 0.5, 0.8333, 0.3397], ["H", 0.5, 0.3333, 0.3397], ["H", 0.6667, 0.6667, 0.3397], ["H", 0.8333, 0.0, 0.3397], ["H", 0.6667, 0.1667, 0.3397], ["H", 0.8333, 0.5, 0.3397], ["H", 0.0, 0.8333, 0.3397], ["H", 0.0, 0.3333, 0.3397], ["Si", 0.9843, 0.4889, 0.9979], ["Si", 0.1566, 0.8239, 0.0001], ["Si", 0.9912, 0.9901, 0.9992], ["Si", 0.1671, 0.3398, 0.9997], ["Si", 0.325, 0.6635, 0.0005], ["Si", 0.3273, 0.165, 0.9957], ["Si", 0.4984, 0.5011, 0.0019], ["Si", 0.6601, 0.8291, 0.0036], ["Si", 0.5056, 0.0001, 0.9968], ["Si", 0.6614, 0.3306, 0.9999], ["Si", 0.8238, 0.6684, 0.001], ["Si", 0.8405, 0.1607, 0.0027], ["C", 0.156, 0.6585, 0.013], ["C", 0.3315, 0.9974, 0.0095], ["C", 0.161, 0.1647, 0.0104], ["C", 0.3316, 0.501, 0.0145], ["C", 0.4929, 0.8318, 0.0134], ["C", 0.4929, 0.3273, 0.0134], ["C", 0.6609, 0.6646, 0.0163], ["C", 0.8304, 0.9926, 0.016], ["C", 0.6698, 0.1661, 0.0123], ["C", 0.8263, 0.4994, 0.0126], ["C", 0.9964, 0.8307, 0.0146], ["C", 0.9992, 0.3336, 0.014], ["Si", 0.1638, 0.6644, 0.0543], ["Si", 0.3336, 0.0001, 0.0532], ["Si", 0.1659, 0.1662, 0.0535], ["Si", 0.3331, 0.5003, 0.055], ["Si", 0.4981, 0.8332, 0.0546], ["Si", 0.4981, 0.3315, 0.0544], ["Si", 0.6658, 0.6662, 0.0559], ["Si", 0.8336, 0.9984, 0.0558], ["Si", 0.667, 0.1664, 0.0542], ["Si", 0.8324, 0.5002, 0.0543], ["Si", 0.9991, 0.833, 0.055], ["Si", 0.0004, 0.3343, 0.0548], ["C", 0.1667, 0.5, 0.0683], ["C", 0.3333, 0.8333, 0.0683], ["C", 0.1667, 1.0, 0.0683], ["C", 0.3333, 0.3333, 0.0683], ["C", 0.5, 0.6667, 0.0683], ["C", 0.5, 0.1667, 0.0683], ["C", 0.6667, 0.5, 0.0683], ["C", 0.8333, 0.8333, 0.0683], ["C", 0.6667, 1.0, 0.0683], ["C", 0.8333, 0.3333, 0.0683], ["C", 0.0, 0.6667, 0.0683], ["C", 0.0, 0.1667, 0.0683], ["Si", 0.1667, 0.5, 0.1094], ["Si", 0.3333, 0.8333, 0.1094], ["Si", 0.1667, 1.0, 0.1094], ["Si", 0.3333, 0.3333, 0.1094], ["Si", 0.5, 0.6667, 0.1094], ["Si", 0.5, 0.1667, 0.1094], ["Si", 0.6667, 0.5, 0.1094], ["Si", 0.8333, 0.8333, 0.1094], ["Si", 0.6667, 1.0, 0.1094], ["Si", 0.8333, 0.3333, 0.1094], ["Si", 0.0, 0.6667, 0.1094], ["Si", 0.0, 0.1667, 0.1094], ["C", 0.1667, 0.6667, 0.1231], ["C", 0.3333, 0.0, 0.1231], ["C", 0.1667, 0.1667, 0.1231], ["C", 0.3333, 0.5, 0.1231], ["C", 0.5, 0.8333, 0.1231], ["C", 0.5, 0.3333, 0.1231], ["C", 0.6667, 0.6667, 0.1231], ["C", 0.8333, 0.0, 0.1231], ["C", 0.6667, 0.1667, 0.1231], ["C", 0.8333, 0.5, 0.1231], ["C", 0.0, 0.8333, 0.1231], ["C", 0.0, 0.3333, 0.1231], ["Si", 0.1667, 0.6667, 0.1642], ["Si", 0.3333, 0.0, 0.1642], ["Si", 0.1667, 0.1667, 0.1642], ["Si", 0.3333, 0.5, 0.1642], ["Si", 0.5, 0.8333, 0.1642], ["Si", 0.5, 0.3333, 0.1642], ["Si", 0.6667, 0.6667, 0.1642], ["Si", 0.8333, 0.0, 0.1642], ["Si", 0.6667, 0.1667, 0.1642], ["Si", 0.8333, 0.5, 0.1642], ["Si", 0.0, 0.8333, 0.1642], ["Si", 0.0, 0.3333, 0.1642], ["C", 1.0, 0.5, 0.1777], ["C", 0.1667, 0.8333, 0.1777], ["C", 0.0, 0.0, 0.1777], ["C", 0.1667, 0.3333, 0.1777], ["C", 0.3333, 0.6667, 0.1777], ["C", 0.3333, 0.1667, 0.1777], ["C", 0.5, 0.5, 0.1777], ["C", 0.6667, 0.8333, 0.1777], ["C", 0.5, 1.0, 0.1777], ["C", 0.6667, 0.3333, 0.1777], ["C", 0.8333, 0.6667, 0.1777], ["C", 0.8333, 0.1667, 0.1777], ["Si", 1.0, 0.5, 0.2189], ["Si", 0.1667, 0.8333, 0.2189], ["Si", 0.0, 0.0, 0.2189], ["Si", 0.1667, 0.3333, 0.2189], ["Si", 0.3333, 0.6667, 0.2189], ["Si", 0.3333, 0.1667, 0.2189], ["Si", 0.5, 0.5, 0.2189], ["Si", 0.6667, 0.8333, 0.2189], ["Si", 0.5, 1.0, 0.2189], ["Si", 0.6667, 0.3333, 0.2189], ["Si", 0.8333, 0.6667, 0.2189], ["Si", 0.8333, 0.1667, 0.2189], ["C", 0.1667, 0.6667, 0.2326], ["C", 0.3333, 0.0, 0.2326], ["C", 0.1667, 0.1667, 0.2326], ["C", 0.3333, 0.5, 0.2326], ["C", 0.5, 0.8333, 0.2326], ["C", 0.5, 0.3333, 0.2326], ["C", 0.6667, 0.6667, 0.2326], ["C", 0.8333, 0.0, 0.2326], ["C", 0.6667, 0.1667, 0.2326], ["C", 0.8333, 0.5, 0.2326], ["C", 0.0, 0.8333, 0.2326], ["C", 0.0, 0.3333, 0.2326], ["H", 0.1667, 0.6667, 0.2558], ["H", 0.3333, 0.0, 0.2558], ["H", 0.1667, 0.1667, 0.2558], ["H", 0.3333, 0.5, 0.2558], ["H", 0.5, 0.8333, 0.2558], ["H", 0.5, 0.3333, 0.2558], ["H", 0.6667, 0.6667, 0.2558], ["H", 0.8333, 0.0, 0.2558], ["H", 0.6667, 0.1667, 0.2558], ["H", 0.8333, 0.5, 0.2558], ["H", 0.0, 0.8333, 0.2558], ["H", 0.0, 0.3333, 0.2558], ["O", 0.1531, 0.3584, 0.7747], ["N", 0.3444, 0.1929, 0.9567], ["O", 0.3179, 0.5105, 0.6788], ["O", 0.4809, 0.0, 0.724], ["Si", 0.4188, 0.5725, 0.8456], ["N", 0.9019, 0.6235, 0.8611], ["Si", 0.3555, 0.5131, 0.6452], ["Si", 0.0194, 0.684, 0.6438], ["O", 0.5542, 0.1779, 0.7908], ["O", 0.6607, 0.7045, 0.9222], ["O", 0.6121, 0.3881, 0.8651], ["N", 0.8026, 0.1473, 0.6372], ["O", 0.1135, 0.7145, 0.8938], ["O", 0.6473, 0.9404, 0.7544], ["Si", 0.4232, 0.0481, 0.8087], ["O", 0.7825, 0.3199, 0.8431], ["Si", 0.1778, 0.1624, 0.6452], ["Si", 0.3179, 0.5113, 0.7136], ["N", 0.6485, 0.1985, 0.6836], ["N", 0.1704, 0.8346, 0.6312], ["O", 0.1136, 0.1801, 0.922], ["O", 0.013, 0.6704, 0.6787], ["O", 0.7091, 0.7393, 0.7405], ["Si", 0.4671, 0.3567, 0.8826], ["Si", 0.9396, 0.6366, 0.8993], ["O", 0.586, 0.439, 0.7801], ["O", 0.6636, 0.8323, 0.9684], ["Si", 0.3771, 0.8292, 0.8499], ["Ga", 0.9563, 0.5738, 0.7645], ["Si", 0.5736, 0.7646, 0.7476], ["O", 0.7845, 0.1302, 0.8007], ["N", 0.1694, 0.1487, 0.6818], ["O", 0.9115, 0.391, 0.6749], ["Si", 0.5298, 0.0214, 0.6896], ["N", 0.3121, 0.1355, 0.6323], ["O", 0.8075, 0.6921, 0.9666], ["Si", 0.9088, 0.5171, 0.695], ["O", 0.1058, 0.4845, 0.9213], ["O", 0.7033, 0.8584, 0.6328], ["Si", 0.313, 0.2329, 0.7069], ["Si", 0.8011, 0.0615, 0.7694], ["O", 0.8723, 0.1374, 0.9686], ["N", 0.3375, 0.1784, 0.8897], ["O", 0.383, 0.9439, 0.8744], ["O", 0.5379, 0.0106, 0.9613], ["O", 0.2908, 0.9602, 0.787], ["O", 0.3139, 0.6269, 0.6301], ["Si", 0.0105, 0.0535, 0.7018], ["O", 0.3447, 0.3802, 0.7246], ["O", 0.1753, 0.3711, 0.9644], ["O", 0.3036, 0.6528, 0.9652], ["O", 0.8888, 0.2164, 0.7512], ["Si", 0.0499, 0.8644, 0.9435], ["N", 0.1313, 0.6058, 0.782], ["Ga", 0.7001, 0.0719, 0.9403], ["O", 0.4992, 0.6832, 0.7776], ["Si", 0.2472, 0.1422, 0.9234], ["Si", 0.9516, 0.1188, 0.936], ["O", 0.3913, 0.4431, 0.8681], ["O", 0.7094, 0.339, 0.6314], ["O", 0.9385, 0.5085, 0.7284], ["Si", 0.783, 0.437, 0.8665], ["O", 0.1342, 0.9191, 0.8589], ["O", 0.0243, 0.0413, 0.6303], ["O", 0.6231, 0.3018, 0.7375], ["Si", 0.8811, 0.8365, 0.75], ["O", 0.6404, 0.3248, 0.964], ["O", 0.3793, 0.1192, 0.8353], ["O", 0.8054, 0.9634, 0.9252], ["O", 0.6055, 0.9343, 0.6768], ["N", 0.5212, 0.4129, 0.9169], ["N", 0.5085, 0.4948, 0.9655], ["N", 0.3494, 0.9678, 0.6803], ["N", 0.9733, 0.9604, 0.9603], ["O", 0.121, 0.7988, 0.9651], ["O", 0.9253, 0.7309, 0.7669], ["O", 0.8745, 0.6812, 0.6308], ["Si", 0.0645, 0.3052, 0.7441], ["O", 0.1502, 0.4507, 0.7239], ["Si", 0.6331, 0.3239, 0.7719], ["O", 0.8048, 0.3901, 0.7854], ["O", 0.4692, 0.0013, 0.6298], ["Si", 0.5096, 0.3459, 0.9508], ["Si", 0.9314, 0.3949, 0.9279], ["O", 0.4281, 0.7172, 0.8603], ["Si", 0.0878, 0.7472, 0.8596], ["N", 0.4961, 0.509, 0.6336], ["Ga", 0.5611, 0.5755, 0.7943], ["Si", 0.7722, 0.2725, 0.6558], ["Si", 0.7506, 0.9874, 0.6566], ["Si", 0.7767, 0.8142, 0.9467], ["O", 0.0117, 0.3807, 0.8174], ["O", 0.8736, 0.0165, 0.6813], ["O", 0.7411, 0.4828, 0.693], ["Si", 0.6187, 0.3213, 0.7021], ["O", 0.5738, 0.616, 0.8315], ["O", 0.2906, 0.0986, 0.7275], ["O", 0.3698, 0.5528, 0.9217], ["N", 0.8445, 0.4537, 0.9042], ["O", 0.0668, 0.1726, 0.7278], ["O", 0.2034, 0.8151, 0.7327], ["Si", 0.1575, 0.4764, 0.7984], ["Ga", 0.2343, 0.7919, 0.7702], ["Si", 0.3041, 0.0403, 0.8661], ["O", 0.8886, 0.9699, 0.7706], ["O", 0.9717, 0.9066, 0.7199], ["Si", 0.3203, 0.9839, 0.645], ["O", 0.2051, 0.7314, 0.8399], ["N", 0.8679, 0.2172, 0.9207], ["Si", 0.5183, 0.5596, 0.9312], ["O", 0.2941, 0.5168, 0.8201], ["O", 0.4671, 0.9318, 0.8223], ["O", 0.4405, 0.6748, 0.7243], ["O", 0.0157, 0.5419, 0.6293], ["O", 0.4649, 0.2931, 0.6903], ["Si", 0.236, 0.5151, 0.943], ["O", 0.1763, 0.9696, 0.922], ["Si", 0.3133, 0.9639, 0.717], ["O", 0.9431, 0.4523, 0.9629], ["O", 0.9261, 0.7514, 0.9206], ["O", 0.1999, 0.3272, 0.6323], ["Si", 0.8411, 0.2962, 0.812]]}, "definitions": "The barrier for holes is the channel's valence edge less the insulator's, and that for electrons is the insulator's conduction edge less the channel's. By our own rule, the glass's valence edge passes over one filled level for every 20 anions, which in oxides usually puts it 0.2 to 0.7 eV under the highest, and with nitrogen can put it further. Its conduction edge passes over up to as many empty levels that are spread over fewer than ten atoms.", "run_times": ["r²SCAN and HSE06 on the channel's crystal (8 atoms): 8 s on 16 vCPUs (Intel Xeon).", "melt, quench and vibrations of the glass with PET-MAD, 6 runs (119 atoms): 2,761 to 3,071 s each on 4 vCPUs (AMD EPYC).", "r²SCAN relaxation of the glass in the DFT code, 5 runs (119 atoms): 201 to 391 s each on 16 vCPUs (Intel Xeon).", "levels of the glass in the DFT code, once with HSE06 and twice with dielectric-dependent PBE0, 5 runs (119 atoms): 186 to 902 s each on 16 vCPUs (AMD EPYC, Intel Xeon).", "r²SCAN relaxation of the glass in the DFT code, with no result: 1,004 s on 16 vCPUs (Intel Xeon).", "melt and quench of the insulator on the channel with PET-MAD, 10 runs (290 atoms): 776 to 1,703 s each on 16 vCPUs (AMD EPYC, Intel Xeon).", "r²SCAN relaxation of the stack in the DFT code, 10 runs (386 atoms): 188 to 549 s each on 16 vCPUs (Intel Xeon)."]}